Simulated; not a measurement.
{"formula": "Ag3IBr2", "space_group": "Imm2", "property": "band gap", "method": {"name": "HSE06, without phonons or spin–orbit coupling, but for the values that name the coupling", "program": "dft", "known_error": "In our tests on 80 compounds of Cu or Ag, HSE06 missed the measured gap by 0.35 eV on average, and was usually too narrow."}, "notes": ["The change that spin–orbit coupling makes to the gap is from HSE06 made self-consistent with it."], "structure": {"cell": {"a": 4.54, "b": 13.547, "c": 6.077}, "sites": [["Ag", "2a", 0, 0, 0], ["Ag", "4d", 0, 0.3326, 0.0402], ["I", "2b", 0, 0.5, 0.7721], ["Br", "4d", 0, 0.1713, 0.7766]], "relaxed_in": "r²SCAN+rVV10", "starting_structure": "a calculated one from the Alexandria database"}, "values": {"band_gap_eV": 2.37, "gap_type": "direct", "valence_top_at": "Γ", "conduction_bottom_at": "Γ", "least_direct_gap_eV": 2.37, "band_gap_with_spin_orbit_eV": 2.21, "least_direct_gap_with_spin_orbit_eV": 2.21}, "ground_state": {"method": "r²SCAN+rVV10", "program": "dft", "energy_above_hull_meV_per_atom": 59, "band_gap_eV": 1.51, "band_gap_with_spin_orbit_eV": 1.39, "magnetic_order": "none"}, "run_times": {"this_property": ["HSE06 single point with band energies (6 atoms, 48 k-points, bands at 1 k-point): 11 s on 16 vCPUs (AMD EPYC).", "HSE06 single point (6 atoms, 32 k-points): 9 s on 16 vCPUs (AMD EPYC).", "HSE06+SOC single point (6 atoms, 32 k-points): 44 s on 16 vCPUs (AMD EPYC).", "Together these used 17 vCPU-minutes."]}}